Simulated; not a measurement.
{"formula": "K3Dy2YTe6", "space_group": "C2/m", "property": "effective masses", "method": {"name": "r²SCAN+rVV10 without spin–orbit coupling or phonons, as the bare bands' conductivity masses, averaged over each edge's carriers at 300 K", "program": "Our DFT code and BoltzTraP2 26.3.1", "known_error": "We have no test with 4f electrons in the core, and in our tests against HSE06 with spin–orbit coupling, r²SCAN's mean masses were 8% off for the electrons of 12 semiconductors and 13% off for the holes of nine, which were mostly too light."}, "notes": ["A carrier's mass is the harmonic mean over directions.", "The distance to the next band is the least at one k-point, among the states within 0.1 eV of the edge.", "Spin–orbit coupling on its heavy atoms can change the masses markedly.", "Real 4f levels, which are left out, can lie within the gap, and then take the place of a band edge.", "Spin–orbit coupling splits a degenerate valence top, and can make the holes' density-of-states mass lighter.", "Coordinates of k are in the reciprocal axes of the conventional cell.", "The remaining notes are on the crystal's structure and ground state.", "Dy is calculated as trivalent, with its 4f electrons held in the core, so their moment and levels are left out. Its PAW file is pslibrary's, regenerated with an added f projector that was set by agreement with VASP.", "The gap in r²SCAN+rVV10 is typically 20 to 30% too narrow, by our tests.", "With spin–orbit coupling a gap in r²SCAN+rVV10 is usually too narrow, so it needn't be nearer the real one than the gap without.", "The ground state's values with spin–orbit coupling are our DFT code's without it, plus the changes that VASP finds in r²SCAN, since our DFT code can't add it with our PAW files that hold 4f electrons in the core."], "caution": "Some of these results are doubtful; see the notes after them.", "values": {"electron_mass_mₑ": 0.48, "electron_masses_by_direction_mₑ": {"along b": 0.41, "along a": 0.41, "normal to the ab plane": 0.74}, "electron_density_of_states_mass_mₑ": 1.4, "effective_density_of_conduction_states_at_300_K_per_cm3": 4e+19, "conduction_bottom_at": "zone-boundary point k = (0, 1, 0)", "distance_to_the_next_conduction_band_eV": 0.24, "hole_mass_mₑ": 0.52, "hole_masses_by_direction_mₑ": {"along b": 0.37, "along a": 0.38, "normal to the ab plane": 2.2}, "hole_density_of_states_mass_mₑ": 1.0, "effective_density_of_valence_states_at_300_K_per_cm3": 2.6e+19, "valence_top_at": "Γ", "distance_to_the_next_valence_band_eV": 0.0}, "structure": {"cell": {"a": 7.717, "b": 13.366, "c": 8.498, "beta": 107.62}, "sites": [["K", "2a", 0, 0, 0], ["K", "4g", 0, 0.3335, 0], ["Dy", "4h", 0, 0.1667, 0.5], ["Y", "2d", 0, 0.5, 0.5], ["Te", "4i", 0.2365, 0, 0.7115], ["Te", "8j", 0.2375, 0.333, 0.7116]], "relaxed_in": "r²SCAN+rVV10", "starting_structure": "a calculated one from the Alexandria database"}, "ground_state": {"method": "r²SCAN+rVV10", "program": "our DFT code", "energy_above_hull_meV_per_atom": 0, "magnetic_order_without_4f_moments": "none"}, "notes_on_the_results": {"notes": ["Two bands meet at the valence top, to within 5 meV.", "HSE06 puts the conduction bottom at zone-boundary point k = (0.5, 0.5, −0.5), so the electrons' masses may differ from these.", "The remaining notes are on the crystal's structure and ground state.", "The ground state's band edges weren't searched for again with spin–orbit coupling, so its gap with that may be too wide."]}, "run_times": {"this_property": ["Our DFT code, r²SCAN+rVV10 single point with band energies, 6 runs (12 atoms, 3×3×3 k-mesh): from 10 s (bands at 261 k-points) to 44 s (bands at 320 k-points) on 16 vCPUs, summing to 2.6 min.", "BoltzTraP2, band interpolation and Boltzmann transport (12 atoms, 6 bands, 721 irreducible k-points): 27 s on 4 vCPUs (AMD EPYC).", "Together these used 44 vCPU-minutes."]}}